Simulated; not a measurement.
{"formula": "Sr3Fe2O7", "space_group": "I4/mmm", "property": "orbital make-up of the electronic states", "method": {"name": "r²SCAN+U (U = 2.5 eV on Fe), with Löwdin's projections of the states", "program": "our DFT code", "known_error": "In our tests on eleven compounds of Cr to Ni, VASP's U, which acts on other orbitals than our DFT code's, gave the d states 1 to 9 points more of the valence edge, in one made the lowest empty state another band's, and moved the d states' centre up by up to 0.4 eV and the anion's p down by up to 0.6 in the five where those were compared, while another choice of orbitals often changes a share by 10 to 60% of itself."}, "notes": ["Our DFT code projects the states on free atoms' orbitals, made orthogonal by Löwdin's method, and our own script averages over energy, so counts and shares are approximate.", "A shell's centre is the mean energy of the middle 80% of its filled states, over all its element's atoms, and its marks are the means around their 10% and 90% points. Its count includes its share of the bonds, so a formally empty shell has one too.", "What a shell has below the lowest energy that is counted, as in the 2s bands of N, O and F, is left out, so its count can be short.", "Energies are from the Fermi level, and states are counted down to −12 eV. A shell may have gaps between its marks, so its centre is a mean and needn't be a level. Weight in a distant band can pull a mark far out, and the centre too.", "The U lowers the filled states of the shell that it acts on and raises the empty ones, so these figures depend on its size.", "Densities of states are of both spins, and are converged to about 5%, except beside narrow peaks and in dips. Those at the Fermi level are averaged over about 0.1 eV, so beside a steep edge they take in its tail.", "The rest of the states lies in shells that aren't named, such as most elements' outer s, or in no orbital, as between the atoms. Most metals' empty p shells aren't projected on, so their neighbours' counts and shares take in part of that weight.", "The empty d shell of Sr is projected on for the shares, and not for the counts.", "The d shell of Sr is wide enough to take in part of the neighbours' states, so its weight at the Fermi level can be too high.", "The remaining notes are on the crystal's structure and ground state.", "r²SCAN+U can choose the wrong magnetic order, or give one to a crystal that really has none."], "caution": "The crystal's structure or ground state is in some doubt; see the notes after the results.", "values": {"filled_shells": {"Fe 3d": {"electrons_per_atom": 5.6, "centre_eV": -6.01, "lower_mark_eV": -7.4, "upper_mark_eV": -2.4}, "O 2p": {"electrons_per_atom": 5.1, "centre_eV": -2.47, "lower_mark_eV": -5.3, "upper_mark_eV": -0.9}}, "states_at_the_fermi_level_per_eV_per_atom": 0.092, "mean_states_per_eV_per_atom_in_ranges_from_the_fermi_level": {"−1.5 to 0 eV": 0.62, "−0.3 to 0 eV": 0.15, "0 to 0.3 eV": 0.079, "0 to 1.5 eV": 0.11}, "shares_at_the_fermi_level_percent": {"O 2p": 74, "Fe 3d": 20, "Sr 4d": 1, "the rest": 5}, "states_at_the_fermi_level_per_eV_per_atom_of_its_element": {"Sr 4d": 0.005, "Fe 3d": 0.11, "O 2p": 0.12}}, "structure": {"cell": {"a": 3.847, "c": 20.171}, "sites": [["Sr", "2a", 0, 0, 0], ["Sr", "4e", 0, 0, 0.1833], ["Fe", "4e", 0, 0, 0.4031], ["O", "2b", 0, 0, 0.5], ["O", "4e", 0, 0, 0.307], ["O", "8g", 0, 0.5, 0.0955]], "relaxed_in": "r²SCAN+U (U = 2.5 eV on Fe)", "starting_structure": "a calculated one from the Materials Project"}, "ground_state": {"method": "r²SCAN+U", "program": "our DFT code", "energy_above_hull_meV_per_atom": 0, "magnetic_order": "ferromagnetic", "kind_of_order_is_decided_in_this_method": false}, "notes_on_the_results": {"notes": ["Within 1.5 eV of the Fermi level the density of states, per eV and atom and averaged over about 0.1 eV, is highest (1.17) at −1.15 eV. It stays above half of that from −2.63 to −0.78 eV. Within 1.5 eV of the Fermi level it is lowest (0.074) at +0.80 eV.", "The remaining notes are on the crystal's structure and ground state.", "The magnetic order is undecided, since the lowest states are too close to rank with confidence.", "The Fe ions lie on a symmetry axis and, by a rough count from the net moment, may have their d level partly filled, and no run started from a Jahn–Teller distortion that alternates from ion to ion. So r²SCAN+U could have missed a gap that needs such a distortion, or an order of the orbitals or charges.", "The electrons with a U may settle in several states, and this is the lowest that a search found in this cell.", "The crystal comes out as a metal with its U, which suits insulators: a U favours moments, and an order of charges or orbitals that would open a gap can be missed."]}, "run_times": {"this_property": ["Our DFT code, r²SCAN+U single point with density of states, 2 runs (12 atoms, 9×9×9 k-mesh, 17×17×17 k-mesh for the density of states, spin-polarised): 87 to 98 s each on 16 vCPUs.", "Of these, the runs added for the analysis of the shells used 23 vCPU-minutes.", "Of these, the runs added for the analysis of the Fermi level used 26 vCPU-minutes."]}}